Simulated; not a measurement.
{"formula": "Au2AgAl", "space_group": "P4/mmm", "property": "surface energy and work function", "of": {"face": "(0 0 1)", "termination": "half a plane of Ag, with Au at 1.92 Å beneath it as cut"}, "method": {"name": "r²SCAN on a slab", "program": "dft", "known_error": "In our r²SCAN tests, work functions were 0.2 eV too low on average and up to 0.7 (37 faces of 16 crystals), and five elements' mean surface energies within 21% of measurement; compounds' are untested."}, "notes": ["The surface stress is rough: in our test on one face of a metal, it went from 0.8 to 1.9 N/m with the mesh and the thickness.", "The cut leaves half of one plane on each side, and a face that ends in a whole plane can have very different values.", "The cut breaks 41.4 Au–Ag (2.92 Å) and 10.4 Ag–Ag (3.11 Å) bonds per nm², for the two new faces together.", "The slab is bare and stoichiometric. A learned potential (PET-OMat) chose its cut and starting positions, from which r²SCAN relaxed it. A reconstruction may have been missed, and no other thickness was tried.", "The values leave out spin–orbit coupling."], "caution": "The crystal's structure or ground state is in some doubt; see the notes after the results.", "structure": {"cell": {"a": 3.107, "c": 6.908}, "sites": [["Au", "2g", 0, 0, 0.2786], ["Ag", "1c", 0.5, 0.5, 0], ["Al", "1d", 0.5, 0.5, 0.5]], "relaxed_in": "r²SCAN", "starting_structure": "a calculated one from the Alexandria database", "slab": {"atoms": 16, "thickness_A": 13.8, "surface_cell": {"a": 3.11, "b": 6.21, "gamma": 90.0}}}, "values": {"surface_energy_J_per_m2": 1.19, "work_function_eV": 3.93, "tensile_surface_stress_averaged_over_directions_N_per_m": 0.5, "outer_atoms_move_out_from_slab_middle_A": {"Ag": -0.27}}, "ground_state": {"method": "r²SCAN", "program": "dft", "energy_above_hull_meV_per_atom": 13, "magnetic_order": "none"}, "notes_on_the_results": {"notes": ["Another cut of this face gives 1.06 J/m², as the mean of its two sides.", "The remaining notes are on the crystal's structure and ground state.", "Learned potentials relaxed some other structures of this formula and put them higher, and DFT didn't calculate them, so one may still be lower."]}, "run_times": {"this_property": ["The learned potential PET-OMat, first guess at the structure, which DFT may not use (4 atoms): 9 s on 4 vCPUs (AMD EPYC).", "The learned potential PET-OMat, screening and relaxations of candidate slabs, 3 runs (at most 112 atoms): from 23 s (1 face) to 2.7 min (14 faces) on 16 vCPUs (AMD EPYC), summing to 3.9 min.", "r²SCAN relaxation in a fixed cell, 3 runs (cell with vacuum): from 19 s (16 atoms, 72 k-points, 4 steps) to 68 s (40 atoms, 36 k-points, 5 steps) on 16 vCPUs (AMD EPYC), summing to 2.4 min.", "r²SCAN relaxation in a fixed cell (8 atoms, 144 k-points, cell with vacuum, 3 steps): 17 s on 4 vCPUs (AMD EPYC).", "r²SCAN single point, 4 runs: from 13 s (8 atoms, 1,620 k-points) to 66 s (40 atoms, 72 k-points, cell with vacuum) on 16 vCPUs (AMD EPYC), summing to 2.5 min.", "r²SCAN single point, 4 runs: from 14 s (4 atoms, 3,240 k-points) to 39 s (8 atoms, 1,512 k-points) on 4 vCPUs (AMD EPYC), summing to 1.8 min.", "Together these used 2.5 vCPU-hours.", "These runs were for 4 cuts of its faces together."]}}